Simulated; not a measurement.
{"formula": "Mg9Si5", "space_group": "P6_3/m", "property": "Seebeck coefficient against doping and temperature", "of": {"carriers": "electrons"}, "method": {"name": "Boltzmann equation at a constant relaxation time, on HSE06's bands with spin–orbit coupling, as our own script fitted them to its levels and r²SCAN's", "program": "The DFT code and BoltzTraP2 26.3.1", "known_error": "In our tests on five undoped semimetals at 300 K, it had the wrong sign in two, and missed the measured coefficients by 8 to 79 μV/K, while it gave another, Fe₂VAl, a false gap of about 1 eV. In later tests with the DFT code on ScAs and WSi₂, whose bands overlap by over 1 eV, it had the right signs, and missed their small coefficients by up to 7 μV/K. In our tests on 16 doped crystals with gaps under 1 eV in r²SCAN, it missed 66 measured coefficients by 20 μV/K in the median, and nine in ten by under 70. Our checks add no k-points between the lines that a note describes, so a value can occasionally be off by several times what they show, above all where many bands cross near an edge, as in a supercell."}, "notes": ["Each mass is that of one parabolic band with as many electrons and the same conductivity or Seebeck coefficient. Those are of the electrons alone, and count the undoped crystal's own among them.", "The values without an axis are for grains of all orientations side by side.", "While one sign of carrier conducts, the coefficient depends on how the relaxation time changes with energy, and not on its length. The second set of values has scattering in proportion to the density of states, which in doped crystals missed measurements by more, nearly always falling short, and sometimes had the wrong sign.", "The highest power factor is sought among the dopings of 10¹⁷ to 10²¹ per cm³ that give the coefficient the carriers' own sign, and leave the Fermi level within 0.5 eV of the gap.", "Doping only moves the Fermi level in the static crystal's bands, which is crude at 10²¹ per cm³. Phonon drag and polarons are left out, and whether the crystal can be so doped or so heated isn't calculated."], "caution": "Some of these results are doubtful; see the notes after them.", "values": {"net_doping_per_cm3": [1e+18, 1e+19, 1e+20, 1e+21], "seebeck_coefficient_microvolt_per_K": {"300 K": [-370, -248, -108, -30], "600 K": [-86, -238, -180, -61], "900 K": [-45, -98, -210, -90]}, "seebeck_coefficient_with_scattering_by_density_of_states_microvolt_per_K": {"300 K": [-272, -154, -52, -16], "600 K": [null, -106, -101, -24], "900 K": [29, -1, -112, -35]}, "seebeck_coefficient_by_axis_microvolt_per_K": {"a": {"300 K": [-403, -241, -102, -20], "600 K": [-252, -293, -166, -55], "900 K": [-159, -193, -205, -89]}, "c": {"300 K": [-312, -262, -119, -37], "600 K": [41, -171, -199, -65], "900 K": [34, -22, -215, -91]}}, "conductivity_over_relaxation_time_1e18_per_ohm_m_s": {"300 K": [0.15, 1.3, 12, 75], "600 K": [1.1, 1.6, 11, 74], "900 K": [3.9, 4.1, 10, 71]}, "conductivity_over_relaxation_time_by_axis_1e18_per_ohm_m_s": {"a": {"300 K": [0.14, 1.3, 11, 46], "600 K": [0.74, 1.3, 9.4, 48], "900 K": [2.4, 2.7, 8.2, 49]}, "c": {"300 K": [0.16, 1.4, 14, 130], "600 K": [1.9, 2.2, 14, 130], "900 K": [6.9, 6.8, 14, 120]}}, "undoped_seebeck_coefficient_microvolt_per_K": {"300 K": null, "600 K": -58, "900 K": -39}, "undoped_seebeck_coefficient_with_scattering_by_density_of_states_microvolt_per_K": {"300 K": null, "600 K": null, "900 K": 32}, "undoped_seebeck_coefficient_by_axis_microvolt_per_K": {"a": {"300 K": -346, "600 K": -237, "900 K": -154}, "c": {"300 K": null, "600 K": 69, "900 K": 40}}, "undoped_conductivity_over_relaxation_time_1e18_per_ohm_m_s": {"300 K": 0.069, "600 K": 1.1, "900 K": 3.9}, "undoped_conductivity_over_relaxation_time_by_axis_1e18_per_ohm_m_s": {"a": {"300 K": 0.046, "600 K": 0.7, "900 K": 2.4}, "c": {"300 K": 0.12, "600 K": 2.0, "900 K": 6.9}}, "undoped_carriers_of_each_sign_per_cm3": {"300 K": 2.9e+17, "600 K": 5.2e+18, "900 K": 2.1e+19}, "fermi_level_above_the_conduction_band_bottom_eV": {"300 K": [-0.05, 0.01, 0.11, 0.35], "600 K": [-0.09, -0.05, 0.08, 0.34], "900 K": [-0.1, -0.09, 0.03, 0.33]}, "conductivity_mass_in_electron_masses": {"300 K": [0.21, 0.22, 0.23, 0.37], "600 K": [0.24, 0.24, 0.26, 0.38], "900 K": [0.28, 0.28, 0.29, 0.4]}, "seebeck_mass_in_electron_masses": {"300 K": [0.63, 0.67, 0.86, 1.0], "600 K": [0.82, 0.82, 0.88, 1.0], "900 K": [0.9, 0.9, 0.93, 1.1]}, "highest_power_factor_over_relaxation_time_1e10_W_per_m_K2_s": {"300 K": 14, "600 K": 38, "900 K": 64}, "doping_at_that_power_factor_per_cm3": {"300 K": 9e+19, "600 K": 2e+20, "900 K": 4e+20}, "seebeck_coefficient_at_that_power_factor_microvolt_per_K": {"300 K": -115, "600 K": -138, "900 K": -137}, "gap_of_these_bands_eV": 0.17}, "structure": {"cell": {"a": 7.14, "c": 12.289}, "sites": [["Mg", "6h", 0.3457, 0.0719, 0.25], ["Mg", "12i", 0.0841, 0.6787, 0.0832], ["Si", "2c", "1/3", "2/3", 0.25], ["Si", "4e", 0, 0, 0.1006], ["Si", "4f", "1/3", "2/3", 0.587]], "relaxed_in": "r²SCAN", "starting_structure": "a calculated one from the Materials Project"}, "ground_state": {"method": "r²SCAN", "program": "dft", "energy_above_hull_meV_per_atom": 70, "magnetic_order": "none"}, "notes_on_the_results": {"notes": ["The bands are r²SCAN's, corrected by a fit to HSE06's own levels at 36 k-points. Near the edges the fit misses a point that is left out of it by about 5 meV, on average.", "The bands have a gap of 0.17 eV, against a gap of 0.06 eV in r²SCAN with spin–orbit coupling.", "The sums count the calculated bands' states within 1.2 eV of the band edges, with BoltzTraP2's limit on the Fermi function's argument (fd._FD_XMAX) set to 60. For the second set, our script finds the mean squared velocity at each energy in bins of 0.005 meV, on up to eight randomly shifted k-meshes.", "BoltzTraP2 interpolated the bands from 745 k-points that symmetry leaves distinct, and misses further points near the edges by about 2 meV. The crystal's lattice planes lie up to 12.3 Å apart, so each k-point near a band edge was put on a line of 12 across the zone, at right angles to those planes. As a check, the sums were repeated with lines of half as many, and with a Fourier series that is smoother from one line to the next, and on a coarser mesh of the interpolated bands, each time with other random shifts. That changes the given tables of Seebeck coefficients and conductivities by 5% or less, with a coefficient's size taken as at least 86 μV/K and at most 500. Any that it changes by over 5%, or doesn't give, is null, as is an axis's coefficient wherever its conductivity is. So is any mass or power factor that rests on one, or itself changes by over 10%, or whose best doping isn't settled.", "The undoped crystal's own electrons and holes change the coefficient by 10 μV/K or more up to 10¹⁸ per cm³ at 300 K, up to 10¹⁹ at 600 K and up to 10²⁰ at 900 K, and the second set's often at heavier doping and lower temperature too. Those values hang on the gap, and on giving electrons and holes the same relaxation time.", "The undoped values hang on the gap, and the coefficient above all on the assumption that electrons and holes have the same relaxation time. At 900 K the two sets disagree even in its sign, so the bands alone don't settle it.", "The remaining notes are on the crystal's structure and ground state.", "Learned potentials relaxed some other structures of this formula and put them higher, and DFT didn't calculate them, so one may still be lower.", "In r²SCAN, a gap as narrow as this crystal's is often half the real one, or less."]}, "run_times": {"this_property": ["r²SCAN+SOC single point with band energies, 15 runs (28 atoms, 48 k-points): from 17 s (bands at 6 k-points) to 7.5 min (bands at 68 k-points) on 16 vCPUs, summing to 31 min.", "Gaussian-process model of a hybrid's correction to the bands, 3 runs: 2 s each on 4 vCPUs (AMD EPYC), summing to 6 s.", "HSE06+SOC single point with band energies, 5 runs (28 atoms, 18 k-points, bands at 6 k-points, light settings): 2.9 to 5.2 min each on 16 vCPUs (AMD EPYC), summing to 22 min.", "BoltzTraP2, band interpolation and Boltzmann transport, 4 runs (28 atoms, 14 bands): from 19 s to 39 s (both of those: 745 irreducible k-points) on 4 vCPUs (AMD EPYC), summing to 2.0 min.", "Together these used 14 vCPU-hours."]}}